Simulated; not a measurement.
{"formula": "Cs3Li2CeBr8", "space_group": "P-3m1", "property": "effective masses", "method": {"name": "r²SCAN+U without spin–orbit coupling or phonons, as the bare bands' conductivity masses, averaged over each edge's carriers at 300 K", "program": "The DFT code and BoltzTraP2 26.3.1"}, "notes": ["A carrier's mass is the harmonic mean over directions.", "The distance to the next band is the least at one k-point, among the states within 0.1 eV of the edge.", "A density-of-states mass is that of one band with both spins which would hold as many carriers.", "The moments are held in their order, which a real crystal may have lost at 300 K. Another order, even of nearly the same energy, can halve or double a heavy mass.", "Values are capped at 50 mₑ. A heavier mass is only rough, and the interpolation's noise can make it far too light.", "These masses can depend strongly on the U, and with the same U two codes differed by a quarter in one of our tests. Real carriers in such a crystal may hop as small polarons, which are left out.", "The remaining notes are on the crystal's structure and ground state.", "In our tests on UO₂, CeO₂ and CeF₃, the gap in r²SCAN+U was about 1 to 3 eV too narrow (against the measured gaps in Chen and Kaltsoyannis, J. Phys. Chem. C 126, 11426, 2022; Lukens et al., Chemical Science, 2023; and Itoh et al., Journal of Luminescence, 2009).", "r²SCAN+U can choose the wrong magnetic order, or give one to a crystal that really has none."], "caution": "Some of these results are doubtful; see the notes after them.", "values": {"electron_mass_mₑ": "over 50", "electron_masses_by_direction_mₑ": {"in the ab plane": "over 50", "along c": "over 50"}, "electron_density_of_states_mass_mₑ": 19, "effective_density_of_conduction_states_at_300_K_per_cm3": 2.1e+21, "conduction_bottom_at": "M", "distance_to_the_next_conduction_band_of_its_spin_eV": 0.0, "distance_to_the_conduction_bottom_of_the_other_spin_eV": 0.86, "hole_mass_mₑ": "over 50", "hole_masses_by_direction_mₑ": {"in the ab plane": "over 50", "along c": "over 50"}, "hole_density_of_states_mass_mₑ": 17, "effective_density_of_valence_states_at_300_K_per_cm3": 1.8e+21, "valence_top_at": "K", "distance_to_the_next_valence_band_of_its_spin_eV": 0.22, "distance_to_the_valence_top_of_the_other_spin_eV": 0.22}, "structure": {"cell": {"a": 7.889, "c": 10.168}, "sites": [["Cs", "1a", 0, 0, 0], ["Cs", "2d", "1/3", "2/3", 0.3611], ["Li", "2d", "1/3", "2/3", 0.799], ["Ce", "1b", 0, 0, 0.5], ["Br", "2d", "1/3", "2/3", 0.0291], ["Br", "6i", 0.169, 0.831, 0.6714]], "relaxed_in": "r²SCAN+U (U = 1 eV on Ce)", "starting_structure": "a calculated one from the Alexandria database"}, "ground_state": {"method": "r²SCAN+U", "program": "dft", "energy_above_hull_meV_per_atom": 61, "magnetic_order": "ferromagnetic", "kind_of_order_is_decided_in_this_method": false}, "notes_on_the_results": {"notes": ["Electrons, whose edge lies at M: 55 mₑ in the ab plane and 1300 along c, with a harmonic mean of 81. Their density-of-states mass, that of one band with both spins which would hold as many carriers as all their valleys do, is 19.2 mₑ. At the edge's own wavevector, the next band of its spin lies 0.03 eV higher. Among the states within 0.1 eV of the edge, that vertical distance falls to zero. The other spin's edge lies about 0.86 eV higher.", "The valence band comes within 0.02 eV of its top at M too.", "Holes, whose edge lies at K: 25000 mₑ in the ab plane and 92000 along c, with a harmonic mean of 33000. Their band comes within 0.02 eV of that edge at M, where the gap counts as direct. Their density-of-states mass, that of one band with both spins which would hold as many carriers as all their valleys do, is 17.0 mₑ. At the edge's own wavevector, the next band of its spin lies 0.22 eV lower. Among the states within 0.1 eV of the edge, that vertical distance is no smaller. The other spin's edge lies about 0.22 eV lower.", "HSE06 puts a band edge in another valley, so the masses may differ from these.", "HSE06 puts the valence top in the other spin, so the holes' masses may differ from these.", "The gap of these bands, 2.14 eV, is well under HSE06's, 4.13, so their edges may be other states than the real ones, or have other shapes.", "The conduction band may be cerium's 4f, which r²SCAN misplaces.", "The interpolation failed our checks on a uniform k-mesh of 108 points, so these masses are from one of 288, with any finer points near the band edges.", "A check of the slopes at some points suggests that the interpolation makes the electrons about 12% too heavy.", "A check of the slopes at some points suggests that the interpolation makes the holes about 9% too light.", "The remaining notes are on the crystal's structure and ground state.", "The magnetic order is undecided, since the lowest states are too close to rank with confidence. The spins lie 7.9 Å or more apart and hardly couple, so they would be paramagnetic at all but the lowest temperatures."], "on_the_method": {"known_error": "We have no test on magnets or on bands as narrow as its electrons' and holes', whose masses depend strongly on the functional and the U, and whose real carriers often hop as small polarons."}}, "run_times": {"this_property": ["r²SCAN+U single point with band energies, 9 runs (14 atoms, 144 k-points, spin-polarised): from 27 s (bands at 32 k-points) to 5.8 min (bands at 320 k-points) on 16 vCPUs, summing to 16 min.", "BoltzTraP2, band interpolation and Boltzmann transport, 2 runs (14 atoms, 10 bands): 3 s (149 irreducible k-points) and 4 s (19 irreducible k-points) on 4 vCPUs (AMD EPYC).", "Together these used 4.2 vCPU-hours."]}}